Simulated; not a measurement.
{"formula": "BaLaAuS3", "space_group": "Cmcm", "property": "relaxed structure and formation energy", "method": {"name": "r²SCAN+rVV10", "program": "dft", "known_error": "On compounds with a large volume per atom in our tests, it missed measured formation enthalpies by 0.06 eV per atom and volumes by 1.7% on average. Its competing phases and elements may have used one too. Put on one zero, their energies agreed within 0.13 meV per atom in nine of ten, but about one magnetic run in fifty ended in another state."}, "notes": ["A learned potential took the relaxation's first steps, and DFT finished it. No distortion of lower symmetry was looked for, except any that an order of spins or orbitals brings, so the crystal may be unstable against one.", "The values with spin–orbit coupling rest on a further run, with no atom moved. All the others leave it out.", "The hull is built from a list of measured and predicted phases of these elements, in the same method. Most of those were relaxed by a learned potential and then loosely by DFT, which in a few left the potential's cell as it was.", "In our tests the cohesive energies of 22 transition metals missed by 0.4 eV per atom on average, and a compound carries its elements' errors in proportion.", "A label such as S1 counts that element's sites, in the structure's order.", "The formation energy is relative to bcc Ba, double hcp La, fcc Au and orthorhombic S₈.", "Our list of phases has no other structure of this formula, so none was compared.", "The gap in r²SCAN+rVV10 is typically 20 to 30% too narrow, by our tests."], "structure": {"cell": {"a": 4.206, "b": 13.653, "c": 10.687}, "sites": [["Ba", "4c", 0, 0.2531, 0.25], ["La", "4a", 0, 0, 0], ["Au", "4c", 0, 0.5342, 0.25], ["S", "4c", 0, 0.9215, 0.25], ["S", "8f", 0, 0.3591, 0.5608]], "relaxed_in": "r²SCAN+rVV10", "before_relaxation": {"source": "a calculated one, made by putting other elements into a structure from the Materials Project or the Crystallography Open Database and relaxing it with the learned potential PET-OMat", "space_group": "Cmcm", "cell": {"a": 4.241, "b": 13.861, "c": 10.779}, "sites": [["Ba", "4c", 0, 0.2517, 0.25], ["La", "4a", 0, 0, 0], ["Au", "4c", 0, 0.5323, 0.25], ["S", "4c", 0, 0.9212, 0.25], ["S", "8f", 0, 0.3618, 0.5617]]}}, "values": {"formation_energy_eV_per_atom": -1.891, "energy_above_hull_meV_per_atom": 27, "cohesive_energy_eV_per_atom": 5.14, "band_gap_eV": 2.04, "gap_is_direct": false, "least_direct_gap_eV": 2.13, "density_g_per_cm3": 6.16, "volume_Å3_per_atom": 25.57, "magnetic_order": "none", "formation_energy_with_spin_orbit_eV_per_atom": -1.89, "band_gap_with_spin_orbit_eV": 2.01, "least_direct_gap_with_spin_orbit_eV": 2.08, "dimensions_of_bonding": 3, "is_polar": false, "nearest_neighbours_Å": {"Au–S": 2.49, "La–S": 2.88, "Ba–S": 3.12}, "neighbours": {"Ba": "8 S (2 at 3.12, 4 at 3.30 and 2 at 3.62 Å)", "La": "6 S (2 at 2.88 and 4 at 2.92 Å) and 4 Au at 3.43 Å [LaS₆ octahedron]", "Au": "4 S (2 at 2.49 and 2 at 2.61 Å) and 4 La at 3.43 Å [AuS₄ tetrahedron]", "S1": "2 Au at 2.61 Å (108° apart), 2 La at 2.88 Å and 2 Ba at 3.12 Å", "S2": "1 Au at 2.49 Å, 2 La at 2.92 Å and 3 Ba (2 at 3.30 and 1 at 3.62 Å)"}, "shortest_distances_of_other_pairs_Å": {"Ba–Au": 3.65}, "lowest_mixture_of_other_formulas": [{"formula": "BaLa2S4", "space_group": "Pnma", "share_of_atoms": 0.583, "formation_energy_eV_per_atom": -2.527, "structure_is_by_analogy": true}, {"formula": "BaAu2S2", "space_group": "I4_1/amd", "share_of_atoms": 0.417, "formation_energy_eV_per_atom": -1.066}], "energy_above_that_mixture_meV_per_atom": 27}, "notes_on_the_results": {"notes": ["Through its 8 S, Ba shares faces with 2 Ba, edges with 4 Ba, 6 La and 3 Au, and corners with 4 La and 4 Au. Through its 6 S, La shares edges with 6 Ba, 2 La and 4 Au, and corners with 4 Ba and 2 La (La–S–La 136°). Through its 4 S, Au shares edges with 3 Ba and 4 La, and corners with 4 Ba and 2 Au (Au–S–Au 108°).", "No moments survive from a start with parallel spins.", "The band gap is indirect, from Γ to the zone-boundary point k = (0, 1, 0). The least direct gap lies at Γ. Here k is in the reciprocal axes of the conventional cell."]}, "run_times": {"relaxation_and_ground_state": ["The learned potential PET-MAD, first guess at the structure, which DFT may not use (12 atoms): 11 s on 4 vCPUs (Intel Xeon).", "r²SCAN+rVV10 single point (12 atoms, 48 k-points, spin-polarised): 11 s on 16 vCPUs (AMD EPYC).", "r²SCAN+rVV10 single point, 2 runs (12 atoms): 13 s (24 k-points) and 19 s (144 k-points) on 4 vCPUs (Intel Xeon).", "r²SCAN+rVV10 relaxation (12 atoms, 48 k-points, 5 steps): 14 s on 4 vCPUs (AMD EPYC 9R45).", "r²SCAN+rVV10 single point with band energies, 2 runs (12 atoms, 48 k-points): 8 s (bands at 8 k-points) and 15 s (bands at 52 k-points) on 4 vCPUs.", "r²SCAN+rVV10+SOC single point with band energies (12 atoms, 24 k-points, bands at 8 k-points): 67 s on 4 vCPUs (AMD EPYC 7R43).", "Together these used 13 vCPU-minutes."]}}